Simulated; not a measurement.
{"material": "amorphous Zn₇₄Hf₁₅Sn₁₁ oxide", "family": "amorphous oxide semiconductors", "design": {"base": "Zn", "second": "Sn", "second_percent": 11, "third": "Hf", "third_percent": 15, "fourth": null, "fourth_percent": 0}, "nominal_atomic_percent": {"Hf": 6.64, "O": 55.75, "Sn": 4.87, "Zn": 32.74}, "method": "One cell of this glass, which learned potentials quenched from the melt and DFT then relaxed. One cell's values scatter about the glass's. Springs kept the hot anions from pairing. So fast a quench leaves more disorder than a real glass has, and the composition may really crystallise or unmix. VASP then calculated the cells in r²SCAN+rVV10 at one k-point, without spin. A cell counts as relaxed if no force is over 0.15 eV/Å. A learned potential proposes how the ions follow a strain or a field, and directions in which it slides are pinned. That can leave one cell's modulus a fifth too high. The moduli are Voigt's averages, an upper bound. Neighbours are counted within 1.32 times the cation's usual distance to its three nearest anions, and their means are over the cations. The mean bond length averages each kind of bond's median. The formation energy is from the elements' crystals and molecules, whose runs had their own cutoff and k-meshes, with no correction. The electrons' responses are plain r²SCAN's. ε∞ is from our DFT code, by perturbation theory on a 3×3×3 mesh, with the cells as VASP had relaxed them. The ions' part of κ is VASP's, with Born charges from a finite field at one k-point. The spectrum is VASP's, of independent electrons on a 3×3×3 mesh, with the empty bands raised by HSE06's shift. Tauc's line is fitted where α is 30,000 to 200,000 per cm, and no gap is given where it ends well below the cells' lowest transitions. The index is at 633 nm, from our DFT code's ε∞, with that spectrum's dispersion.", "check_against_measurements": {"summary": "Against measurements on dense films and bulk glasses of oxides and oxynitrides, this method's mean error, and its root-mean-square error in a change, were: density 1% low and 5% (45 cases); Young's modulus 18% low and 21% (29 cases); index 1% high and 3% (34 cases); dielectric constant κ 3% low and 37% (76 cases); Tauc gap 13% low and 23% (31 cases, and 1 with no value). Over amorphous materials of all sorts, they were 1% high and 2% for 50 bond lengths, and 1% high and 13% for 53 coordination numbers. No formation energy or thermal conductivity was compared. Those cases had ε∞ from VASP's finite field at one k-point, so the index and κ with our DFT code's ε∞ haven't been compared with measurements.", "properties": {"density": {"bar": "met", "least_change_taken_as_resolved": "12%"}, "Young's modulus": {"bar": "missed, with an error in a change of 21% (23% among films), against a bar of 11% and 64% for predicting no change", "least_change_taken_as_resolved": "26%"}, "refractive index": {"bar": "missed, with an error in a change of 4.1% among films, against a bar of 3.5% and 19% for predicting no change", "least_change_taken_as_resolved": "7%"}, "dielectric constant κ": {"bar": "missed, with an error in a change of 37% (45% among films), against a bar of 15% and 90% for predicting no change", "least_change_taken_as_resolved": "57%"}, "mean bond length": {"bar": "missed, with an error in a change of 2.7% among films, against a bar of 2% and 22% for predicting no change", "least_change_taken_as_resolved": "4%"}, "mean coordination number": {"bar": "missed, with an error in a change of 13% (15% among films), against a bar of 10% and 69% for predicting no change", "least_change_taken_as_resolved": "17%"}}}, "atoms_in_the_cell": {"Hf": 6, "O": 55, "Sn": 5, "Zn": 33}, "density_g_per_cm3": 6.586, "youngs_modulus_gpa": 104.925, "mean_coordination": 4.727, "mean_bond_length_angstrom": 2.019, "formation_energy_ev_per_atom": -1.972, "static_dielectric_constant": 18.038, "refractive_index": 2.103, "bulk_modulus_gpa": 112.475, "shear_modulus_gpa": 39.02, "electronic_dielectric_constant": 4.242, "hse06_gap_between_levels_at_gamma_ev": 3.018, "failures": [], "structure_from_the_learned_potential": {"cubic_cell_side_angstrom": 10.611, "positions_angstrom": {"Hf": [[5.399, 9.984, 4.688], [0.318, 1.02, 6.765], [7.144, 3.336, 9.682], [2.402, 3.862, 6.269], [5.644, 4.595, 6.235], [6.465, 8.078, 6.844]], "O": [[2.101, 4.671, 4.42], [0.451, 3.7, 2.295], [1.977, 7.776, 5.559], [6.563, 9.489, 10.587], [4.141, 8.078, 0.643], [9.674, 6.806, 6.421], [3.094, 2.575, 7.84], [9.242, 1.847, 3.62], [8.876, 1.169, 6.315], [1.544, 10.586, 7.876], [2.589, 8.179, 8.309], [7.323, 1.458, 9.042], [2.35, 3.1, 10.457], [6.807, 0.624, 3.928], [3.485, 0.003, 5.425], [4.63, 9.699, 2.865], [7.707, 6.922, 9.151], [7.396, 9.118, 5.217], [1.419, 2.025, 5.424], [3.924, 5.604, 9.811], [9.164, 7.609, 0.76], [4.909, 8.2, 5.565], [3.926, 0.165, 9.547], [5.678, 0.148, 6.676], [1.418, 5.024, 7.633], [3.367, 2.193, 2.819], [1.489, 10.031, 3.087], [10.156, 4.097, 5.633], [8.405, 5.052, 3.111], [5.302, 5.342, 4.289], [10.263, 5.352, 9.945], [4.232, 3.111, 5.574], [1.325, 8.837, 0.59], [5.773, 4.293, 8.315], [10.396, 6.998, 3.601], [7.0, 3.285, 5.687], [5.346, 2.535, 10.436], [10.354, 9.862, 5.625], [9.31, 10.371, 0.03], [6.824, 5.081, 0.382], [6.517, 3.233, 2.454], [8.744, 3.007, 0.295], [6.918, 6.209, 6.455], [2.981, 7.066, 2.95], [3.745, 5.504, 6.521], [0.786, 1.119, 0.671], [6.771, 7.266, 2.438], [9.325, 9.511, 2.924], [1.535, 5.974, 1.046], [10.588, 2.167, 8.373], [5.22, 7.682, 8.358], [8.494, 4.083, 8.207], [4.451, 4.749, 1.888], [7.898, 9.282, 7.865], [10.203, 8.318, 8.891]], "Sn": [[8.658, 0.01, 4.484], [8.332, 8.79, 9.851], [0.057, 10.093, 1.526], [3.478, 6.264, 1.075], [6.44, 5.273, 2.537]], "Zn": [[4.168, 8.904, 9.455], [9.623, 8.658, 7.032], [0.883, 4.273, 0.338], [3.397, 6.472, 8.137], [2.419, 1.385, 9.367], [8.505, 5.938, 7.674], [5.817, 8.74, 1.606], [2.948, 8.943, 2.155], [0.977, 6.608, 6.67], [0.336, 7.157, 10.556], [0.184, 3.048, 4.134], [5.76, 0.582, 9.952], [9.738, 1.571, 10.079], [2.775, 9.223, 6.643], [3.979, 3.642, 9.399], [4.872, 2.622, 1.641], [2.556, 0.846, 3.993], [8.558, 5.833, 0.082], [1.864, 2.362, 1.636], [4.243, 1.408, 6.779], [7.194, 2.482, 4.013], [9.022, 3.373, 2.143], [0.706, 8.589, 4.305], [8.701, 3.166, 6.473], [1.231, 5.803, 3.041], [8.709, 7.55, 2.669], [5.883, 6.108, 9.43], [3.718, 6.823, 4.762], [3.827, 3.987, 3.72], [7.37, 0.545, 7.401], [9.415, 5.678, 4.733], [10.504, 4.127, 8.435], [1.27, 9.258, 9.266]]}}, "structure_relaxed_by_dft": {"cubic_cell_side_angstrom": 10.584, "positions_angstrom": {"Hf": [[5.374, 9.953, 4.676], [0.337, 0.996, 6.725], [7.138, 3.332, 9.651], [2.362, 3.881, 6.254], [5.64, 4.579, 6.223], [6.472, 8.052, 6.832]], "O": [[2.081, 4.622, 4.378], [0.447, 3.675, 2.263], [2.003, 7.758, 5.537], [6.513, 9.461, 10.542], [4.114, 8.047, 0.628], [9.712, 6.802, 6.464], [3.063, 2.577, 7.805], [9.237, 1.832, 3.612], [8.869, 1.15, 6.301], [1.582, 10.539, 7.827], [2.449, 8.047, 8.246], [7.331, 1.438, 9.053], [2.311, 3.123, 10.412], [6.791, 0.603, 3.912], [3.481, 0.005, 5.393], [4.606, 9.68, 2.85], [7.657, 6.929, 9.11], [7.384, 9.084, 5.205], [1.425, 2.013, 5.396], [3.936, 5.576, 9.811], [9.128, 7.59, 0.755], [4.918, 8.165, 5.551], [3.856, 0.145, 9.57], [5.644, 0.131, 6.675], [1.455, 5.038, 7.648], [3.37, 2.175, 2.788], [1.472, 10.018, 3.076], [10.184, 4.075, 5.657], [8.395, 5.033, 3.163], [5.309, 5.325, 4.28], [10.221, 5.37, 9.861], [4.212, 3.106, 5.554], [1.315, 8.816, 0.596], [5.764, 4.301, 8.294], [10.367, 6.985, 3.593], [6.961, 3.215, 5.704], [5.318, 2.528, 10.375], [10.345, 9.831, 5.607], [9.24, 10.364, 0.077], [6.816, 5.058, 0.385], [6.54, 3.208, 2.418], [8.756, 3.036, 0.282], [6.938, 6.181, 6.422], [2.971, 7.044, 2.942], [3.743, 5.489, 6.48], [0.812, 1.097, 0.615], [6.753, 7.244, 2.421], [9.293, 9.484, 2.915], [1.513, 5.955, 1.034], [10.573, 2.13, 8.341], [5.163, 7.665, 8.313], [8.476, 4.05, 8.181], [4.446, 4.717, 1.889], [7.871, 9.281, 7.85], [10.171, 8.352, 8.887]], "Sn": [[8.644, 0.001, 4.473], [8.297, 8.784, 9.834], [0.052, 10.084, 1.528], [3.459, 6.233, 1.085], [6.438, 5.252, 2.547]], "Zn": [[4.131, 8.871, 9.42], [9.583, 8.664, 7.016], [0.819, 4.268, 0.324], [3.436, 6.418, 8.132], [2.364, 1.397, 9.342], [8.508, 5.916, 7.676], [5.786, 8.715, 1.592], [2.926, 8.928, 2.136], [1.044, 6.772, 6.895], [0.34, 7.146, 10.516], [0.21, 3.058, 4.11], [5.712, 0.584, 9.923], [9.688, 1.557, 10.026], [2.783, 9.199, 6.619], [3.95, 3.627, 9.348], [4.87, 2.625, 1.613], [2.542, 0.859, 3.972], [8.536, 5.829, 0.07], [1.873, 2.348, 1.605], [4.219, 1.421, 6.728], [7.159, 2.464, 4.005], [8.981, 3.355, 2.153], [0.731, 8.552, 4.302], [8.693, 3.145, 6.439], [1.219, 5.786, 3.033], [8.683, 7.526, 2.677], [5.866, 6.106, 9.437], [3.704, 6.8, 4.757], [3.82, 3.96, 3.71], [7.338, 0.581, 7.378], [9.443, 5.688, 4.785], [10.501, 4.104, 8.374], [1.288, 9.276, 9.261]]}}, "run_times": ["r²SCAN response to a field in our DFT code, 4 runs (99 to 102 atoms): 33 to 38 s each on one H100."]}